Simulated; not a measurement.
{"formula": "DyMg", "space_group": "Pm-3m", "property": "surface energy and work function", "of": {"face": "(1 0 0)", "terminations": ["Mg, with Dy at 1.89 Å beneath it as cut", "Dy, with Mg at 1.89 Å beneath it as cut"]}, "method": {"name": "r²SCAN on a slab", "program": "our DFT code", "known_error": "In our r²SCAN tests, work functions were 0.2 eV too low on average and up to 0.7 (37 faces of 16 crystals), and five elements' mean surface energies within 21% of measurement; compounds' are untested."}, "notes": ["The surface stress is rough: in our test on one face of a metal, it went from 0.8 to 1.9 N/m with the mesh and the thickness.", "The cut breaks 27.9 Dy–Mg (3.28 Å) and 7.0 Dy–Dy (3.79 Å) bonds per nm², for the two new faces together.", "The slab's two sides differ, so its energy and stress are their means, and any pair of numbers is in the order of the terminations.", "The slab is bare and stoichiometric. A learned potential (PET-OMat) chose its cut and starting positions, from which r²SCAN relaxed it, with its middle held. A reconstruction may have been missed, and no other thickness was tried.", "The remaining notes are on the crystal's structure and ground state.", "Dy is calculated as trivalent, with its 4f electrons held in the core, so their moment and levels are left out. Its PAW file is pslibrary's, regenerated with an added f projector that was set by agreement with VASP."], "caution": "The crystal's structure or ground state is in some doubt; see the notes after the results.", "values": {"mean_surface_energy_J_per_m2": 1.03, "work_function_eV": [3.52, 2.9], "mean_tensile_surface_stress_averaged_over_directions_N_per_m": 1.4, "outer_atoms_move_out_from_slab_middle_A": [{"Mg": 0.08}, {"Dy": -0.14}]}, "structure": {"cell": {"a": 3.789}, "sites": [["Dy", "1a", 0, 0, 0], ["Mg", "1b", 0.5, 0.5, 0.5]], "relaxed_in": "r²SCAN", "starting_structure": "a measured one from the Crystallography Open Database", "slab": {"atoms": 8, "thickness_A": 15.2, "surface_cell": {"a": 3.79, "b": 3.79, "gamma": 90.0}}}, "ground_state": {"method": "r²SCAN", "program": "our DFT code", "energy_above_hull_meV_per_atom": 0, "magnetic_order_without_4f_moments": "none"}, "notes_on_the_results": {"notes": ["The remaining notes are on the crystal's structure and ground state.", "Learned potentials relaxed some other structures of this formula and put them higher, and DFT didn't calculate them, so one may still be lower."]}, "run_times": {"this_property": ["The learned potential PET-OMat, first guess at the structure, which DFT may not use (2 atoms): 13 s on 4 vCPUs (Intel Xeon).", "The learned potential PET-OMat, screening and relaxations of candidate slabs, 3 runs (at most 112 atoms): from 19 s (1 face) to 47 s (8 faces) on 16 vCPUs, summing to 92 s.", "Our DFT code, r²SCAN relaxation in a fixed cell, 3 runs (cell with vacuum): from 15 s (14 atoms, 49 k-points, 4 steps) to 62 s (28 atoms, 28 k-points, 4 steps) on 16 vCPUs (Intel Xeon), summing to 1.7 min.", "Our DFT code, r²SCAN single point, 3 runs (cell with vacuum): from 12 s (14 atoms, 121 k-points) to 2.4 min (28 atoms, 66 k-points) on 16 vCPUs (Intel Xeon), summing to 3.2 min.", "Our DFT code, r²SCAN single point, 2 runs: 28 s (2 atoms, 3,630 k-points) and 74 s (4 atoms, 1,980 k-points) on 4 vCPUs (Intel Xeon).", "Our DFT code, r²SCAN single point, 3 runs: from 6 s (2 atoms, 4,050 k-points) to 31 s (8 atoms, 225 k-points, cell with vacuum) on 4 vCPUs (Intel Xeon 6975P-C), summing to 51 s.", "Our DFT code, r²SCAN relaxation in a fixed cell (8 atoms, 100 k-points, cell with vacuum, 3 steps): 18 s on 4 vCPUs (Intel Xeon 6975P-C).", "Together these used 1.9 vCPU-hours.", "These runs were for 4 cuts of its faces together."]}}